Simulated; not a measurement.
{"formula": "TaRuRhGa", "space_group": "I-4m2", "property": "optical response and colour of a metal", "method": {"name": "r²SCAN", "program": "dft", "known_error": "In our tests on 21 metals, its reflectance near 633 nm missed the measured one by 4 percentage points in the median, but by 19 to 28 in copper, TiN and AuAl₂, and in an earlier test by 38 in VN."}, "notes": ["The spectrum is that of independent particles, without local fields or spin–orbit coupling. The free electrons' damping isn't calculated, but taken as 0.1 eV. The transitions between bands are smeared by 0.1 eV, and their lifetimes, which would smooth peaks and dips, are left out.", "A reflectance is a flat surface's at normal incidence, and the colour is that of its mirror reflection in daylight. They and ε are means over polarisations. The film is free-standing and has that mean ε, and the sunlight is AM1.5G. The sphere is far smaller than the wavelength, and a value for a range is a mean over photon energy. The dip is the lowest clear local minimum from 390 to 750 nm, and its place is only rough.", "The lowest plasmon is taken as the first energy at which ε₁ rises through zero with an ε₂ under 2, or under 5 if that zero is sharp. The strongest peak of energy loss can lie far higher. Over 8 eV ε₁ often grazes zero, so the plasmon can be many eV wide, and another zero could have counted. Its energy hasn't been tested against measurement."], "caution": "Some of these results are doubtful; see the notes after them.", "values": {"unscreened_plasma_energy_of_free_electrons_eV": 4.61, "least_unscreened_plasma_energy_over_polarisations_eV": 1.59, "polarisation_of_plasmon_and_onset": "along c", "lowest_plasmon_eV": 19.92, "interband_onset_eV": null, "reflectance_percent": {"450 nm": 52, "550 nm": 50, "633 nm": 48, "650 nm": 48}, "permittivity_at_633_nm": {"ε1": 20, "ε2": 19}, "dip_in_reflectance": {"wavelength_nm": 750, "reflectance_percent": 46}, "interband_ε2": {"0.5 eV": 3.8, "0.75 eV": 6.7, "1 eV": 9.3, "1.25 eV": 12, "1.5 eV": 13, "2 eV": 20, "3 eV": 31, "5 eV": 14}, "colour_CIELAB": {"L*": 76, "a*": 0, "b*": -3, "C*": 3}, "sunlight_absorbed_by_an_opaque_piece_percent": 46, "daylight_through_a_10_nm_film_percent": 18, "width_of_hyperbolic_range_eV": 1.06, "absorption_of_a_small_sphere_in_water_um2_per_um3": {"400 to 700 nm": 6.7, "700 to 1350 nm": 4.5}, "mean_interband_ε2_from_800_to_2500_nm": 9.3}, "structure": {"cell": {"a": 4.151, "c": 6.814}, "sites": [["Ta", "2a", 0, 0, 0], ["Ru", "2c", 0, 0.5, 0.25], ["Rh", "2d", 0, 0.5, 0.75], ["Ga", "2b", 0, 0, 0.5]], "relaxed_in": "r²SCAN", "starting_structure": "a calculated one from the Alexandria database"}, "ground_state": {"method": "r²SCAN", "program": "dft", "energy_above_hull_meV_per_atom": 55, "magnetic_order": "none"}, "notes_on_the_results": {"notes": ["The free electrons' plasma energy is 4.61 eV (1.6 across c and 7.7 along c). The plasmon is given for light polarised along c, where the crystal conducts best. That polarisation's ε₁ first rises through zero at 1.58 eV, but with an ε₂ of 7.4 that is too damped to count as a plasmon. The lowest zero that is sharp, or has little loss, is the plasmon at 19.92 eV.", "Up to 8 eV, the mean ε₂ of the transitions between bands has a local peak of 31 at 3.0 eV. For light polarised along c, the ε₂ of the transitions between bands is already over 1 at 0.3 eV, the lowest energy that is looked at, so no onset is given. A clear window, in which it stays under 1 just above the plasmon, is looked for only where the plasmon lies under 5 eV.", "At 633 nm, by axis, ε is 26 + 23i across c and 8.7 + 12i along c. Depending on the polarisation, it reflects 53% across c and 39% along c, a contrast of 14 points.", "Between 0.5 and 5 eV, a small sphere of it in water absorbs with its most prominent peak at 1.49 eV, where its cross-section for each volume is 8.9 μm² per μm³ and ε is −3.4 + 7.1i for the polarisation that absorbs most. By 5 eV that cross-section has risen further, to 38. The sphere's plasmon needs ε₁ near −3.5 and a small ε₂.", "From 0.34 eV to 1.40 eV the crystal is hyperbolic: ε₁ is negative for one polarisation and positive for another, and in both larger in size than ε₂. The loss matters least at 0.56 eV, where ε is 27 + 6.9i across c and −165 + 34i along c. Its lower end is set by the positive ε₁, and just beyond it ε is 10 + 11i across c. Its upper end is set by the negative ε₁, and just beyond it ε is −6.8 + 7.0i along c.", "Its free electrons move almost only along one direction. Such a metal often opens a gap by a Peierls distortion, which needs a larger cell or less symmetry than the relaxation allows."]}, "run_times": {"this_property": ["r²SCAN single point with independent-particle optics (4 atoms, 1,024 k-points, 64 bands, k·p interpolation between the k-points): 36 s on 4 vCPUs (AMD EPYC)."]}}